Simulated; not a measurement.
{"formula": "Ti4IrZn", "space_group": "P4/mmm", "property": "Bader charges", "method": {"name": "r²SCAN, with Bader's analysis of the density", "program": "our DFT code", "known_error": "In our tests on over 100 crystals, our DFT code's and VASP's mean charges of an element differed by 0.01 e in the median, and by about 0.3 e at most, in perchlorates, where our DFT code's match a calculation with all the electrons."}, "notes": ["Sites are numbered by element in the order of the structure's list, and are given only where an element's atoms differ by 0.05 e or more.", "A Bader charge is not an oxidation state: in a salt it's usually smaller, and in an alloy it also counts how the atoms share the space.", "Our own script averages the atoms' charges, and gives any maximum of the density on a bond between two like atoms of a non-metal or metalloid to those atoms.", "Electrons between the atoms, as in an electride, count as an atom's unless the density has a maximum there.", "The values leave out spin–orbit coupling."], "values": {"mean_charges_e": {"Ti": 0.73, "Ir": -1.83, "Zn": -1.1}, "charges_of_unlike_sites_e": {"Ti1": 0.44, "Ti2": 1.02}, "mean_basin_volumes_Å3": {"Ti": 13.1, "Ir": 22.6, "Zn": 19.4}}, "structure": {"cell": {"a": 3.049, "c": 10.137}, "sites": [["Ti", "2g", 0, 0, 0.332], ["Ti", "2h", 0.5, 0.5, 0.1577], ["Ir", "1a", 0, 0, 0], ["Zn", "1d", 0.5, 0.5, 0.5]], "relaxed_in": "r²SCAN", "starting_structure": "a calculated one from the Open Quantum Materials Database"}, "ground_state": {"method": "r²SCAN", "program": "our DFT code", "energy_above_hull_meV_per_atom": 19, "magnetic_order": "none"}, "run_times": {"this_property": ["Our DFT code, r²SCAN single point with Bader charges (6 atoms, 972 k-points): 24 s on 4 vCPUs (AMD EPYC)."]}}